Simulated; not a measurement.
{"formula": "LiRuSn4", "space_group": "I4/mcm", "property": "electric field gradients and quadrupole couplings", "method": {"name": "r²SCAN", "program": "dft", "known_error": "In our tests on 74 crystals, 83 quadrupole couplings of various elements lay typically 10% from the measured ones, and within 25% four times in five, though small ones can be far off."}, "notes": ["The gradients are for atoms at rest. Vzz is the tensor's principal value of largest size. A coupling is the size of eQVzz/h, for the isotope's tabulated quadrupole moment Q (Stone, IAEA, INDC(NDS)-0833, 2021).", "Spin–orbit coupling is left out, which can move the gradients at and beside Sn. In our tests it moved some heavy elements' by next to nothing, and Bi's in Bi₂Se₃ by over half."], "caution": "Some of these results are doubtful; see the notes after them.", "values": {"sites": {"Li": {"Vzz_1e21_V_per_m2": -0.2, "asymmetry": 0.0, "Vzz_axis": "along c (towards a neighbouring Ru)", "isotope": "7Li", "quadrupole_coupling_size_MHz": 0.19, "highest_NQR_line_MHz": 0.095}, "Ru": {"Vzz_1e21_V_per_m2": 1.81, "asymmetry": 0.0, "isotope": "101Ru", "quadrupole_coupling_size_MHz": 20.1, "highest_NQR_line_MHz": 6.03}, "Sn": {"Vzz_1e21_V_per_m2": -12.9, "asymmetry": 0.71}}}, "structure": {"cell": {"a": 6.672, "c": 11.15}, "sites": [["Li", "4c", 0, 0, 0], ["Ru", "4a", 0, 0, 0.25], ["Sn", "16l", 0.1594, 0.6594, 0.138]], "relaxed_in": "r²SCAN", "starting_structure": "a measured one from the Crystallography Open Database"}, "ground_state": {"method": "r²SCAN", "program": "dft", "energy_above_hull_meV_per_atom": 0, "magnetic_order": "none"}, "notes_on_the_results": {"notes": ["At Ru and Sn, a coarser mesh of k-points may change the gradient by up to a quarter, or by 0.04 × 10²¹ V/m² where it is small."]}, "run_times": {"this_property": ["r²SCAN single point with electric field gradients (12 atoms, 800 k-points): 10 s on 16 vCPUs (AMD EPYC).", "r²SCAN single point with electric field gradients (12 atoms, 432 k-points): 19 s on 4 vCPUs (AMD EPYC).", "Together these used 3.9 vCPU-minutes."]}}